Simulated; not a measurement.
{"formula": "TiCo6Al5", "space_group": "Cmmm", "property": "magnetic moments under pressure", "method": {"name": "r²SCAN, from cells of slightly less and more volume with the shape and atoms relaxed, at 0 K", "program": "dft", "known_error": "In our tests of r²SCAN on three strongly magnetic metals, the net moment's fall with pressure was within 12% of the measured one in two of them, but three times too small in YFe₂, and in 29 crystals whose d ln m/d ln V was 1 or more, another meta-GGA found no magnetic order in half, and typically differed by a factor of two in the rest."}, "notes": ["The remaining notes are on the crystal's structure and ground state.", "r²SCAN puts the magnetic metals Cr, Fe and Co too low in energy beside many of their compounds, so one that has been made can seem unstable, most of all where that element is among its competing phases.", "r²SCAN can give a metal moments that are too large, or that the real one lacks, and can choose the wrong order."], "values": {"log_moment_slope_with_log_volume": 2.8, "hydrostatic_bulk_modulus_GPa": 177}, "structure": {"cell": {"a": 4.074, "b": 12.224, "c": 5.634}, "sites": [["Ti", "2a", 0, 0, 0], ["Co", "4l", 0, 0.5, 0.2516], ["Co", "8n", 0, 0.1666, 0.2518], ["Al", "2d", 0, 0, 0.5], ["Al", "4i", 0, 0.3321, 0], ["Al", "4j", 0, 0.3338, 0.5]], "relaxed_in": "r²SCAN", "starting_structure": "a calculated one from the Alexandria database"}, "ground_state": {"method": "r²SCAN", "program": "dft", "energy_above_hull_meV_per_atom": 16, "magnetic_order": "antiferromagnetic"}, "notes_on_the_results": {"notes": ["With 2% less and more volume (steps of 0.02 in ln V), and the shape and atoms relaxed, in the same magnetic order, the pressure changes by +3.71 and −3.38 GPa, which is a bulk modulus of 177 GPa. Each 1% of volume changes a by 0.35%, b by 0.35% and c by 0.30%.", "The integral of the spin density's size, which is 0.45 μB per atom, changes by −5.49% when squeezed and by +5.69% when stretched, so d ln m/d ln V is 2.80."]}, "run_times": {"this_property": ["r²SCAN relaxation in a fixed cell, 6 runs (12 atoms, 576 k-points, spin-polarised): from 38 s (1 step) to 2.1 min (3 steps) on 16 vCPUs, summing to 7.7 min."]}}